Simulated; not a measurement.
{"material": "amorphous Nb₂Si₂O₉ on InGaSb₂", "family": "amorphous insulators on silicon, germanium and other cubic channels", "design": {"channel": "InGaSb2", "host": "Si", "guest": "Nb", "share": 0.5, "nitrogen": 0}, "what": "one cell of amorphous Nb₂Si₂O₉", "formula": "Nb16O72Si16", "method": "Quenched from the melt with the learned potential PET-MAD, which also gave the vibrations, and relaxed with its cell in r²SCAN (our DFT code). The gap with vibrations is from one snapshot, so its difference from the gap at rest is noisy. A gap is at Γ. It passes over one filled level for every 20 anions, and up to as many empty ones that are spread over fewer than ten atoms. The number of empty levels that are passed over is 1 in r²SCAN, 1 in HSE06, and in dielectric-dependent PBE0 0 at rest and 1 in the snapshot. So those four gaps may not all end on the same level. With no empty level passed over in each, and the same filled ones, the gaps would be 3.79, 4.84, 6.39 and 6.11 eV. Our DFT code is version 0.2.0, and VASP is version 6.6.1, in our patched build r10. PET-MAD gives forces in two ways, as the gradient of its energy and by a quicker direct prediction, which needn't agree with it. This cell was quenched with the gradient, and the glasses in the method's own check against measurements with the direct forces. The optical permittivity is from r²SCAN in VASP.", "check_against_measurements": {"summary": "This method failed its check, against internal photoemission from one group on 12 channels and photoemission from seven groups on silicon. Between channels, a change in the insulator's conduction edge over the channel's valence edge was 0.68 eV off (root mean square), where 0.5 was allowed and predicting no change gives 0.70. A change of insulator was 0.69 eV off for electrons, against 0.64, and 0.87 for holes, against 0.92. Without silica, both were about twice as far off as predicting no change. Against internal photoemission, the conduction edges of insulators other than silica lay 0.5 eV too low on silicon, on average, and 0.5 eV too high on germanium. Barriers for holes were 0.7 eV too high on average, and Al₂O₃'s and HfO₂'s on silicon 0.9 to 2.3 eV too high. Nine of the alloy channels weren't compared, SiGe among them. The channel's gap, which the barrier for electrons subtracts, is unchecked, as are the density, the permittivity and the bonds.", "properties": {}}, "caveats": ["By our own rule, a cell is partly crystallised if its cations' strongest Bragg peak is over half a perfect crystal's. Glassy ones have 0.15 to 0.4 of it, and some lie between.", "The hybrid's gaps of these glasses can miss those of real films by about 2 eV either way. Silica's is 9.9 eV against a measured 8.9 (Afanas'ev and Stesmans, 2000)."], "quench_ps": 13.8, "partly_crystallised": false, "density_g_cm3": 3.09, "optical_permittivity_zz": 3.006, "gap_ev": {"r2scan": 3.909, "hse06": 4.975, "dielectric_dependent_pbe0": 6.386, "dielectric_dependent_pbe0_with_vibrations": 6.299}, "cations": {"Nb": {"anions_around": 5.062, "median_bond_angstrom": 1.917}, "Si": {"anions_around": 4.062, "median_bond_angstrom": 1.621}}, "largest_force_left_ev_angstrom": 0.053, "structure_from_learned_potential": {"lattice_angstrom": [[12.04, 0.0, 0.0], [0.0, 12.04, 0.0], [0.0, 0.0, 12.04]], "sites_fractional": [["O", 0.0476, 0.517, 0.1277], ["Nb", 0.2388, 0.4945, 0.3756], ["Si", 0.2053, 0.1689, 0.4375], ["Nb", 0.9046, 0.5714, 0.1782], ["O", 0.4409, 0.3922, 0.003], ["O", 0.0658, 0.0758, 0.6855], ["O", 0.2597, 0.3748, 0.8747], ["Nb", 0.1003, 0.7677, 0.3013], ["Nb", 0.9317, 0.6609, 0.4878], ["O", 0.4022, 0.74, 0.7613], ["O", 0.5179, 0.4053, 0.2101], ["O", 0.3357, 0.5709, 0.9281], ["Nb", 0.9938, 0.1932, 0.994], ["Si", 0.3202, 0.442, 0.9733], ["O", 0.4565, 0.1764, 0.5492], ["O", 0.0407, 0.5831, 0.574], ["O", 0.7748, 0.9515, 0.2122], ["O", 0.4551, 0.2115, 0.125], ["Si", 0.299, 0.9754, 0.3138], ["O", 0.1905, 0.6348, 0.342], ["Si", 0.4674, 0.1162, 0.2178], ["Nb", 0.7077, 0.6518, 0.66], ["O", 0.4644, 0.1742, 0.3389], ["O", 0.7724, 0.9343, 0.9029], ["O", 0.4589, 0.9284, 0.6567], ["O", 0.8645, 0.5177, 0.4502], ["O", 0.9632, 0.6497, 0.3084], ["O", 0.0142, 0.0902, 0.1098], ["O", 0.2221, 0.0691, 0.9799], ["Nb", 0.6197, 0.9674, 0.9339], ["O", 0.0823, 0.2215, 0.436], ["O", 0.9048, 0.6485, 0.0244], ["Si", 0.6438, 0.9368, 0.1976], ["O", 0.8456, 0.2905, 0.4536], ["O", 0.0114, 0.9083, 0.2885], ["O", 0.8827, 0.9643, 0.7212], ["O", 0.215, 0.079, 0.3391], ["Nb", 0.9283, 0.9821, 0.1871], ["O", 0.9402, 0.881, 0.0739], ["O", 0.7546, 0.6591, 0.1968], ["O", 0.6629, 0.5317, 0.5683], ["O", 0.2307, 0.0997, 0.5499], ["Si", 0.4298, 0.2537, 0.4422], ["O", 0.8419, 0.427, 0.6601], ["O", 0.6781, 0.3014, 0.5917], ["O", 0.9526, 0.065, 0.902], ["Nb", 0.9326, 0.1745, 0.4198], ["O", 0.3832, 0.9577, 0.418], ["O", 0.5751, 0.8615, 0.8268], ["Nb", 0.4798, 0.0181, 0.5278], ["O", 0.7121, 0.309, 0.8509], ["O", 0.6005, 0.8383, 0.2779], ["Si", 0.1467, 0.5307, 0.6368], ["O", 0.8548, 0.7017, 0.6189], ["O", 0.5866, 0.0561, 0.2111], ["O", 0.0877, 0.7466, 0.1457], ["O", 0.7721, 0.718, 0.4232], ["O", 0.2135, 0.2373, 0.7163], ["O", 0.4628, 0.0193, 0.9307], ["Nb", 0.6705, 0.6999, 0.3137], ["O", 0.9179, 0.0593, 0.5248], ["O", 0.1305, 0.6802, 0.9186], ["O", 0.2784, 0.8354, 0.9128], ["O", 0.2701, 0.0287, 0.7509], ["O", 0.5887, 0.7552, 0.6385], ["Si", 0.524, 0.4586, 0.3346], ["Si", 0.1262, 0.4107, 0.1417], ["Si", 0.5131, 0.3319, 0.0996], ["Si", 0.8976, 0.9495, 0.8558], ["O", 0.8756, 0.1831, 0.696], ["O", 0.6648, 0.1199, 0.9505], ["Nb", 0.3105, 0.9898, 0.8991], ["O", 0.845, 0.2397, 0.0083], ["O", 0.9747, 0.8403, 0.8721], ["Nb", 0.2729, 0.6866, 0.8453], ["O", 0.6626, 0.4238, 0.3631], ["Nb", 0.0127, 0.7501, 0.9997], ["O", 0.0372, 0.7724, 0.4518], ["O", 0.2305, 0.8621, 0.2961], ["O", 0.6384, 0.3107, 0.0562], ["Nb", 0.7762, 0.3045, 0.7064], ["O", 0.0688, 0.3006, 0.0916], ["O", 0.2128, 0.6219, 0.7135], ["Si", 0.7138, 0.2443, 0.9689], ["O", 0.7067, 0.6112, 0.7961], ["O", 0.8962, 0.1221, 0.2864], ["O", 0.2255, 0.4866, 0.5339], ["O", 0.1562, 0.4032, 0.276], ["O", 0.6146, 0.8969, 0.0704], ["O", 0.6138, 1.0, 0.485], ["Si", 0.9356, 0.0685, 0.6587], ["O", 0.8453, 0.445, 0.2025], ["O", 0.5585, 0.5937, 0.3412], ["O", 0.0612, 0.2722, 0.8693], ["Si", 0.1939, 0.111, 0.6786], ["Si", 0.5035, 0.8182, 0.7211], ["Nb", 0.7475, 0.4231, 0.488], ["O", 0.2939, 0.2716, 0.43], ["O", 0.373, 0.0194, 0.2088], ["O", 0.1136, 0.4287, 0.7186], ["O", 0.2449, 0.4377, 0.0833], ["O", 0.4862, 0.3727, 0.4381], ["O", 0.3798, 0.5006, 0.3299], ["Si", 0.1595, 0.3296, 0.7976]]}, "structure_after_r2scan": {"lattice_angstrom": [[11.343, -0.343, -0.004], [-0.343, 11.786, -0.14], [-0.004, -0.14, 12.423]], "sites_fractional": [["O", 0.0402, 0.4796, 0.1512], ["Nb", 0.2718, 0.5026, 0.3749], ["Si", 0.1674, 0.1329, 0.4504], ["Nb", 0.909, 0.5704, 0.1803], ["O", 0.46, 0.4111, 0.9987], ["O", 0.0536, 0.0469, 0.7027], ["O", 0.2754, 0.3814, 0.8669], ["Nb", 0.0986, 0.7602, 0.3031], ["Nb", 0.9372, 0.6596, 0.4938], ["O", 0.3916, 0.7987, 0.7683], ["O", 0.5217, 0.4154, 0.2059], ["O", 0.3635, 0.5888, 0.9082], ["Nb", 0.0289, 0.1825, 0.9936], ["Si", 0.3377, 0.4612, 0.9609], ["O", 0.4554, 0.1919, 0.5179], ["O", 0.0475, 0.577, 0.5734], ["O", 0.7661, 0.9711, 0.1494], ["O", 0.4539, 0.2212, 0.1075], ["Si", 0.3017, 0.9724, 0.306], ["O", 0.1948, 0.627, 0.3479], ["Si", 0.4544, 0.1306, 0.202], ["Nb", 0.7005, 0.6547, 0.6673], ["O", 0.4363, 0.1974, 0.3145], ["O", 0.7593, 0.9088, 0.9365], ["O", 0.4782, 0.9527, 0.6179], ["O", 0.8491, 0.5138, 0.4559], ["O", 0.9686, 0.634, 0.3209], ["O", 0.0163, 0.0992, 0.133], ["O", 0.1847, 0.0938, 0.9637], ["Nb", 0.6129, 0.9775, 0.9418], ["O", 0.0311, 0.1605, 0.458], ["O", 0.9068, 0.6257, 0.0241], ["Si", 0.63, 0.949, 0.1823], ["O", 0.8133, 0.266, 0.4643], ["O", 0.0069, 0.8881, 0.2832], ["O", 0.852, 0.9452, 0.7524], ["O", 0.1985, 0.0496, 0.3511], ["Nb", 0.9303, 0.9759, 0.1812], ["O", 0.9703, 0.8757, 0.0731], ["O", 0.7998, 0.71, 0.1982], ["O", 0.6528, 0.5216, 0.5886], ["O", 0.2159, 0.0726, 0.5572], ["Si", 0.3923, 0.2596, 0.4219], ["O", 0.8581, 0.4134, 0.6517], ["O", 0.6591, 0.2936, 0.6245], ["O", 0.9515, 0.0479, 0.9214], ["Nb", 0.8618, 0.1175, 0.4509], ["O", 0.4143, 0.9767, 0.391], ["O", 0.5827, 0.9297, 0.7986], ["Nb", 0.5121, 0.0449, 0.4996], ["O", 0.7436, 0.317, 0.8624], ["O", 0.614, 0.8586, 0.2778], ["Si", 0.1608, 0.527, 0.6287], ["O", 0.8583, 0.6999, 0.6225], ["O", 0.5789, 0.0713, 0.2118], ["O", 0.0825, 0.7188, 0.1492], ["O", 0.796, 0.7455, 0.4282], ["O", 0.2149, 0.2245, 0.7169], ["O", 0.4396, 0.025, 0.9411], ["Nb", 0.702, 0.7272, 0.3102], ["O", 0.8865, 0.9975, 0.5497], ["O", 0.1323, 0.651, 0.9122], ["O", 0.2388, 0.8414, 0.9254], ["O", 0.2724, 0.0181, 0.755], ["O", 0.5832, 0.7653, 0.6478], ["Si", 0.5278, 0.4725, 0.3269], ["Si", 0.1568, 0.4105, 0.1399], ["Si", 0.5248, 0.3456, 0.094], ["Si", 0.8873, 0.9284, 0.8783], ["O", 0.8625, 0.1604, 0.6855], ["O", 0.676, 0.1265, 0.9557], ["Nb", 0.2843, 0.995, 0.9043], ["O", 0.8754, 0.2429, 0.0165], ["O", 0.9654, 0.8176, 0.8802], ["Nb", 0.2738, 0.6946, 0.8401], ["O", 0.6293, 0.3989, 0.3927], ["Nb", 0.022, 0.7337, 0.0007], ["O", 0.0536, 0.7728, 0.4565], ["O", 0.2499, 0.8445, 0.29], ["O", 0.6583, 0.3217, 0.0586], ["Nb", 0.7836, 0.2964, 0.7147], ["O", 0.1229, 0.2894, 0.0817], ["O", 0.227, 0.6264, 0.708], ["Si", 0.7408, 0.2547, 0.9771], ["O", 0.7028, 0.6246, 0.801], ["O", 0.862, 0.0656, 0.3163], ["O", 0.2466, 0.4924, 0.53], ["O", 0.2128, 0.4023, 0.2611], ["O", 0.5656, 0.9026, 0.0702], ["O", 0.6664, 0.0598, 0.4713], ["Si", 0.915, 0.0349, 0.6733], ["O", 0.7993, 0.4699, 0.2047], ["O", 0.6199, 0.5904, 0.3263], ["O", 0.0625, 0.2737, 0.8653], ["Si", 0.1876, 0.0929, 0.6829], ["Si", 0.5055, 0.8572, 0.7082], ["Nb", 0.7368, 0.4078, 0.5047], ["O", 0.2506, 0.2496, 0.4382], ["O", 0.3507, 0.0287, 0.1941], ["O", 0.1278, 0.4225, 0.7084], ["O", 0.254, 0.4773, 0.064], ["O", 0.4211, 0.3935, 0.4083], ["O", 0.4143, 0.5639, 0.3242], ["Si", 0.1684, 0.3278, 0.7911]]}, "run_times": ["r²SCAN and HSE06 on the channel's crystal in our DFT code (8 atoms): 296 s on 16 vCPUs (Intel Xeon).", "melt and quench of the insulator on the channel with PET-MAD, 10 runs (269 atoms): 855 to 1,498 s each on 16 vCPUs (AMD EPYC, Intel Xeon).", "r²SCAN relaxation of the stack in our DFT code, 10 runs (269 atoms): 431 to 799 s each on 16 vCPUs (AMD EPYC, Intel Xeon).", "melt, quench and vibrations of the glass with PET-MAD, on its energy's gradient, 6 runs (104 atoms): 1,958 to 2,135 s each on 4 vCPUs (Intel Xeon).", "r²SCAN relaxation of the glass in our DFT code, 6 runs (104 atoms): 126 to 1,464 s each on 16 vCPUs (AMD EPYC, Intel Xeon).", "levels of the glass in our DFT code, once with HSE06 and twice with dielectric-dependent PBE0, 6 runs (104 atoms): 241 to 674 s each on 16 vCPUs (AMD EPYC, Intel Xeon)."]}